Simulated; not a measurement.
{"fragment": "CH2ICH", "formula": "C2H3I", "face": "Ru(0001)", "about": "Part of a network of reactions for the thermal atomic layer deposition of Ru on itself. The slab was cut from the crystal at rev-vdW-DF2's lattice (a = 2.711, c = 4.276 Å), and is 6.4 Å thick, with its lowest 50% of atoms held. In rev-vdW-DF2's tests of this slab with Cl, CO and an adatom, a finer k-mesh than the energies' moved an energy of adsorption by up to 0.01 eV (0.5%), a wider cell (where the site was the same) by 0.01 eV (0.6%), and more held layers by 0.07 eV (3.3%), where the percentages are of those energies' mean size.", "method": "Plane-wave PAW DFT. rev-vdW-DF2 made the structures and vibrations, from starts that learned potentials proposed, and r²SCAN+rVV10, optB88-vdW and RPBE are single points on those structures. optB88-vdW is close kin to rev-vdW-DF2, so their agreement shows little, and RPBE has no dispersion, so it binds large fragments too weakly. A star marks what is adsorbed. Each fragment is alone in its cell on a clean face, where a film that grows is crowded and rough. Energies are electronic, with no zero-point energy unless they say so. The slab is Ru64, with its lowest 32 atoms held, in a cell of 1.02 nm² by 22.5 Å, with a dipole correction. Its k-mesh is 2×2 shifted for structures and 3×3 shifted for energies, which are extrapolated from a Gaussian smearing of 0.2 eV. Each energy had a search for lower electronic states. rev-vdW-DF2's also tested for a magnet, and the other methods have spin only where it found one. Free molecules and solids were relaxed in rev-vdW-DF2 too, in cells and meshes of their own, and each method has one cutoff for them and the slab. Atoms count as bonded within 1.22 times the sum of their covalent radii plus 0.1 Å, and hollows of different stacking aren't told apart. Wavenumbers are with the slab held still, so by the reduced mass the stretch of a bond to one of its atoms is too low, by up to about half where that atom is much the lighter.", "search": "The learned potential PET-MAD relaxed 112 starts, which were made by docking it at random sites. It then tried 64 changes to the lowest. Another learned potential relaxed 144 more starts. DFT relaxed 3 of the proposed structures.", "known_errors": ["Against 9 binding energies of H, O and small molecules on Ru, Rh and Ir, derived from measurements, the mean absolute error was 0.33 eV (29% of the mean size) in rev-vdW-DF2, 0.49 (43%) in r²SCAN+rVV10, 0.33 (29%) in optB88-vdW and 0.29 (25%) in RPBE. In rev-vdW-DF2, all of them were too strong. RPBE's error is mostly that of NH₃ and two alkanes, which it binds too weakly or not at all. In rev-vdW-DF2, 7 differences between them of over 0.2 eV (0.61 on average) were 25% off, and 100% had the right sign. So rev-vdW-DF2 missed our pass mark (0.2 eV and 25%, with differences under 50% off and 85% right in sign). Trends between faces are barely tested. No measured case had a halogen, a precursor or a large ligand, or was on Mo or a compound.", "A random 75 early fragments were searched again, about three times as hard and from another seed. In rev-vdW-DF2 that found a state over 0.1 eV lower (3% of a mean formation energy) in 6 of them, by at most 0.8 eV. The larger ones among them had had about 50 to 65 starts on PET-MAD, where later ones have 112."], "first_starts_that_became_something_else_on_PET-MAD": {"CH2CH* + I*": 109, "CHC* + 2 H* + I*": 1, "CH2CHI*": 1}, "formation_energy_eV": {"reaction": "2 CH4(g) + HI(g) → CH2ICH* + 3 H2(g)", "rev-vdW-DF2": 0.68, "r²SCAN+rVV10": 0.71, "optB88-vdW": 0.76, "RPBE": 2.07, "range": "1.39 eV, 132% of their mean size (0.08 eV without RPBE)", "signs": "agree"}, "in_rev-vdW-DF2": {"bonded": "C to 3 Ru; H to 1 Ru; I to 1 Ru", "bonds_to_the_slab_Å": {"C1–Ru(s)": [2.09, 2.09, 2.23], "H2–Ru(s)": [1.84], "I6–Ru(s)": [2.66]}, "own_bonds_Å": {"C1–H2": 1.21, "C1–C3": 1.5, "C3–H4": 1.1, "C3–H5": 1.1, "C3–I6": 2.25}, "bader_charge_e": -0.33, "bader_charges_e": {"C1": -0.43, "H2": -0.02, "C3": -0.1, "H4": 0.06, "H5": 0.06, "I6": 0.11}, "work_function_eV": {"clean": 5.3, "with_it": 4.47}, "d_band_centre_of_the_bonded_atoms_when_clean_eV": -1.46, "largest_move_of_a_slab_atom_Å": 0.07, "wavenumbers_cm-1": "13 66 112 137 315 341 386 513 538 737 1000 1031 1081 1375 1416 1883 2944 3012", "structure_Å": "C1 0.00 0.00 1.46; H2 1.01 -0.58 1.79; C3 -0.51 0.29 2.84; H4 -0.78 -0.60 3.42; H5 0.13 0.98 3.42; I6 -2.45 1.42 2.68; Ru(s) -1.26 -0.90 0.05; Ru(s) 1.49 -0.86 0.03; Ru(s) 0.15 1.54 0.05; Ru(s) -2.59 1.50 0.02"}, "doubts": ["Some of these results are doubtful; see the notes after them."], "notes_on_the_results": {"doubts": ["In DFT 2 of its 3 starts didn't stay whole, and the lowest of those became CH2CH* + I*, so this minimum may be a high and short-lived one, whose energy is no guide to how strongly the face binds it."]}, "run_times": ["a search for a fragment's poses with the learned potential PET-MAD (70 atoms): 515 s on 16 vCPUs (AMD EPYC).", "relaxations with a learned potential, and not DFT (70 atoms): 20 s on one shared H100.", "rev-vdW-DF2 relaxation of a slab, 4 runs (64 to 70 atoms): 29 to 225 s each on 16 vCPUs (AMD EPYC, Intel Xeon).", "rev-vdW-DF2 single point on a slab, with a search for lower electronic states, 3 runs (64 to 70 atoms): 16 to 310 s each on 16 vCPUs (AMD EPYC).", "r²SCAN+rVV10 single point on a slab, with a search for lower electronic states, 2 runs (64 to 70 atoms): 130 to 145 s each on 16 vCPUs (AMD EPYC).", "optB88-vdW single point on a slab, with a search for lower electronic states, 2 runs (64 to 70 atoms): 32 to 48 s each on 16 vCPUs (AMD EPYC).", "RPBE single point on a slab, with a search for lower electronic states, 2 runs (64 to 70 atoms): 24 to 51 s each on 16 vCPUs (AMD EPYC, Intel Xeon).", "rev-vdW-DF2 force constants of an adsorbate by finite differences in the DFT code (70 atoms): 722 s on 16 vCPUs (Intel Xeon)."]}